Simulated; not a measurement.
{"formula": "Na3As", "space_group": "P6_3/mmc", "property": "point defect", "of": {"defect": "interstitial Li"}, "method": {"name": "r²SCAN supercell at one k-point, searched from several starting structures in PBEsol, corrected for its size, and set against HSE06's band edges", "program": "VASP 6.6.1, with our DFT code for the band edges and the permittivity, and pydefect 0.10.1 for the correction"}, "notes": ["Charges from +1 to −1 were calculated, in a supercell of 48 atoms whose images lie 10.1 Å apart. There, at one mean-value k-point, away from Γ, VASP relaxed eight defect structures with PBEsol, and then, with r²SCAN, the best at each charge that the defect held. A relaxation stops, often at its first step in the second functional, once it is predicted to gain under 4 meV more in the first or 8 meV in the second, and that gain is counted. One that runs out of steps may have up to 50 meV left. The size correction (after Kumagai and Oba) uses a static permittivity of 12.2 to 13.4 by axis.", "Only its likeliest places were calculated, so a lower one may have been missed. Only the nearest neighbours are listed, so longer bonds may be left out."], "caution": "Some of these results are doubtful; see the notes after them.", "values": {"stable_charges": null, "transition_levels": null, "formation_energy_with_fermi_level_at_valence_band_top_eV": null, "formation_energy_with_fermi_level_in_mid_gap_eV": null}, "structure": {"cell": {"a": 5.04, "c": 8.976}, "sites": [["Na", "2b", 0, 0, 0.25], ["Na", "4f", "1/3", "2/3", 0.5808], ["As", "2c", "1/3", "2/3", 0.25]], "relaxed_in": "r²SCAN", "starting_structure": "a calculated one from the Materials Project"}, "ground_state": {"method": "r²SCAN", "program": "our DFT code", "energy_above_hull_meV_per_atom": 0, "magnetic_order": "none"}, "notes_on_the_results": {"notes": ["The band edges are HSE06's, by our DFT code, 0.7 eV apart. Aligned by the mean electrostatic potential, HSE06's valence-band top lies 0.23 eV below r²SCAN's, and its conduction-band bottom 0.18 eV below r²SCAN's, whose gap is 0.69 eV with the supercell's settings. Unless it is said below, a deep level stays put while those edges move, so its depth changes by that edge's shift.", "The defect's levels aren't settled, since at a charge of −1 the whole cell rearranged. Started from the same rearrangement, the perfect supercell gains nothing that matters in PBEsol, so the rearrangement is the defect's own, and reaches too far for this cell.", "The study goes on without counting those runs of the defect, so none of the numbers below is settled. That leaves no calculated state at a charge of −1, though one there may be stable. It may lie far lower, so any formation energy below may be far too high, and any charge beyond those that were calculated is a guess. As the Fermi level rises through the gap, the defect's charge goes from +1 to 0. (+1/0) is shallow: no deeper state of its electron was found, and a hydrogen-like model with a calculated band mass of 0.12 free-electron masses binds it by under 0.01 eV.", "At a charge of +1, it has 3 As at 2.69 to 3.00 Å and 5 Na at 2.70 to 3.24 Å, and one Na atom has moved 1.6 Å away from it.", "Formation energy, not settled: 0.08 eV with the Fermi level in mid-gap (−0.29 eV at the valence-band top and 0.44 eV at the conduction-band bottom), under the conditions of growth that favour the defect most, with a chemical potential, counted from the element at 0 K, of −0.38 eV for Li, in equilibrium with elemental Na and solid Na₂LiAs from OQMD. Where the energy is below zero, the defect would form until it had moved the Fermi level.", "At a charge of +1 and −1 at least one starting structure didn't settle, or rearranged the whole cell, and is left out.", "The remaining notes are on the crystal's structure and ground state.", "At its size, the gap in r²SCAN is typically 20 to 40% too narrow, by our tests, and can be under half the real one."], "on_the_method": {"known_error": "This sort of defect wasn't checked systematically, but donors' levels deeper than 0.1 eV were 0.4 eV from measured ones on average, and anion vacancies' 0.6 eV; formation energies were 0.5 eV off for Schottky and Frenkel pairs, nearly all in halides, and a like calculation of neutral oxygen vacancies was 0.8 eV off."}}, "run_times": {"this_property": ["Our DFT code, r²SCAN single point (8 atoms, 75 k-points): 5 s on 4 vCPUs (Intel Xeon).", "Our DFT code, HSE06 single point with band energies (8 atoms, 81 k-points, bands at 1 k-point): 29 s on 16 vCPUs (Intel Xeon).", "Our DFT code, r²SCAN single point with band energies (8 atoms, 144 k-points, bands at 4 k-points): 8 s on 4 vCPUs (Intel Xeon).", "Our DFT code, r²SCAN DFPT Γ-point phonons, permittivity and Born charges with their ground state (8 atoms, 320 k-points, further k-points of its own for the field's response): 54 s on 16 vCPUs (Intel Xeon).", "pydefect, finite-size charge corrections, 8 runs: 2 to 3 s each on 4 vCPUs (AMD EPYC), summing to 18 s.", "Its runs, timed or not, include those on the perfect crystal, and any on an element, but not those behind its hull of competing phases."]}}